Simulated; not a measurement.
{"formula": "Sc3Pd2Ge4", "space_group": "C2/m", "property": "optical response and colour of a metal", "method": {"name": "r²SCAN", "program": "dft", "known_error": "In our tests on 21 metals, its reflectance near 633 nm missed the measured one by 4 percentage points in the median, but by 19 to 28 in copper, TiN and AuAl₂, and in an earlier test by 38 in VN."}, "notes": ["The spectrum is that of independent particles, without local fields or spin–orbit coupling. The free electrons' damping isn't calculated, but taken as 0.1 eV. The transitions between bands are smeared by 0.1 eV, and their lifetimes, which would smooth peaks and dips, are left out.", "A reflectance is a flat surface's at normal incidence, and the colour is that of its mirror reflection in daylight. They and ε are means over polarisations. The film is free-standing and has that mean ε, and the sunlight is AM1.5G. The sphere is far smaller than the wavelength, and a value for a range is a mean over photon energy.", "The lowest plasmon is taken as the first energy at which ε₁ rises through zero with an ε₂ under 2, or under 5 if that zero is sharp. The strongest peak of energy loss can lie far higher. Over 8 eV ε₁ often grazes zero, so the plasmon can be many eV wide, and another zero could have counted. Its energy hasn't been tested against measurement."], "structure": {"cell": {"a": 10.539, "b": 4.082, "c": 7.94, "beta": 109.44}, "sites": [["Sc", "2a", 0, 0, 0], ["Sc", "4i", 0.372, 0, 0.3076], ["Pd", "4i", 0.3091, 0, 0.6368], ["Ge", "4i", 0.0676, 0, 0.3924], ["Ge", "4i", 0.2965, 0, 0.9402]], "relaxed_in": "r²SCAN", "starting_structure": "a calculated one from the Alexandria database"}, "values": {"unscreened_plasma_energy_of_free_electrons_eV": 3.15, "least_unscreened_plasma_energy_over_polarisations_eV": 2.0, "polarisation_of_plasmon_and_onset": "in the direction in which the crystal conducts best", "lowest_plasmon_eV": 16.18, "interband_onset_eV": null, "reflectance_percent": {"450 nm": 49, "550 nm": 53, "633 nm": 51, "650 nm": 51}, "permittivity_at_633_nm": {"ε1": 6.3, "ε2": 21}, "interband_ε2": {"0.5 eV": 42, "0.75 eV": 29, "1 eV": 26, "1.25 eV": 23, "1.5 eV": 21, "2 eV": 21, "3 eV": 14, "5 eV": 10}, "colour_CIELAB": {"L*": 77, "a*": -2, "b*": 3, "C*": 3}, "sunlight_absorbed_by_an_opaque_piece_percent": 47, "daylight_through_a_10_nm_film_percent": 21, "width_of_hyperbolic_range_eV": 0.0, "absorption_of_a_small_sphere_in_water_um2_per_um3": {"400 to 700 nm": 14, "700 to 1350 nm": 5.3}, "mean_interband_ε2_from_800_to_2500_nm": 27}, "ground_state": {"method": "r²SCAN", "program": "dft", "energy_above_hull_meV_per_atom": 53, "magnetic_order": "none"}, "notes_on_the_results": {"notes": ["The free electrons' plasma energy is 3.15 eV (3.8 along b, 3.4 along a and 2.0 perpendicular to the ab plane). The plasmon is given for light polarised in the direction in which the crystal conducts best. That polarisation's ε₁ first rises through zero at 1.43 eV, but with an ε₂ of 20 that is too damped to count as a plasmon. The lowest zero that is sharp, or has little loss, is the plasmon at 16.18 eV.", "For light polarised in the direction in which the crystal conducts best, the ε₂ of the transitions between bands is already over 1 at 0.3 eV, the lowest energy that is looked at, so no onset is given. A clear window, in which it stays under 1 just above the plasmon, is looked for only where the plasmon lies under 5 eV.", "At 633 nm, depending on the polarisation, the reflectance runs from 47 to 55%, a contrast of 8 points.", "The absorption of a small sphere of it in water has no strong, clear peak between 0.5 and 5 eV, but rises to 49 μm² per μm³ by 5 eV. The sphere's plasmon needs ε₁ near −3.5 and a small ε₂.", "From 2.18 eV to 3.87 eV, ε₁ is negative for one polarisation and positive for another, and that is the widest of several such stretches. But to count as hyperbolic it has to be larger in size than ε₂ in both, and no such range is 0.05 eV wide. Within that stretch it comes nearest at 2.88 eV, where ε is −3.3 + 15i at 22° from c and 2.9 + 13i at 41° from a."]}, "run_times": {"this_property": ["r²SCAN single point with independent-particle optics (9 atoms, 450 k-points, 225-point k-mesh for the optics, 137 bands, k·p interpolation between the k-points): 46 s on 16 vCPUs (AMD EPYC)."]}}